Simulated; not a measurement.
{"formula": "LaWBO6", "space_group": "P2_1", "property": "dielectric response", "method": {"name": "r²SCAN perturbation theory, at 0 K", "program": "dft", "known_error": "In our tests against measurements, in r²SCAN, electronic permittivities under 5, in transition metals' compounds, were typically 10% off (4 crystals), and static ones under 20 were 4% off (85, mostly measured at room temperature)."}, "notes": ["The indices and the reflectance, at normal incidence, hold well below the gap and above the vibrations, and the polarisability is by Clausius and Mossotti's relation. A single permittivity is a mean over directions, and the single index and the reflectance follow from the mean electronic permittivity. The principal indices are listed lowest first, and the birefringence is their spread.", "Tensors have x along a and y in the plane of a and b, and a Born tensor is that of the atom at its site's listed position, with a row for each direction of the field. An element's sites are numbered in the structure's order.", "The listed frequencies are harmonic, at Γ and transverse, with each degenerate set given once. Stability away from Γ wasn't calculated.", "The static permittivity is for a cell that keeps its shape, so it leaves out any part from a piezoelectric strain.", "The values leave out spin–orbit coupling.", "The remaining notes are on the crystal's structure and ground state.", "In a wide-gap oxide of Ti, V, Nb, Ta, Mo or W, the gap in r²SCAN is typically 0 to 15% below the measured edge of absorption, by our tests."], "values": {"static_permittivity": 13.7, "electronic_permittivity": 3.77, "ionic_permittivity": 9.9, "refractive_index": 1.94, "principal_refractive_indices": [1.912, 1.953, 1.961], "birefringence": 0.048, "reflectance_below_the_gap": 0.103, "electronic_polarisability_Å3_per_formula_unit": 13.2, "static_permittivity_tensor": [[15.5, 0, 0.2], [0, 13.2, 0], [0.2, 0, 12.4]], "electronic_permittivity_tensor": [[3.81, 0, 0.01], [0, 3.84, 0], [0.01, 0, 3.66]], "born_charges_e": [{"site": "La", "mean": 4.69, "tensor": [[4.72, 0.01, 0.01], [-0.05, 4.29, 0], [0.01, -0.06, 5.07]]}, {"site": "W", "mean": 4.93, "tensor": [[4.69, 0.21, -0.04], [0.12, 5.97, -0.24], [0.12, -0.28, 4.14]]}, {"site": "B", "mean": 2.43, "tensor": [[3.03, -0.21, 0.02], [0.18, 2.68, -0.45], [-0.22, -0.42, 1.58]]}, {"site": "O1", "mean": -2.2, "tensor": [[-3.03, 0.4, 1.28], [0.25, -2.2, -0.2], [0.98, -0.19, -1.37]]}, {"site": "O2", "mean": -2.12, "tensor": [[-2.6, 0.33, -0.29], [0.18, -1.56, 0.05], [-0.39, 0, -2.21]]}, {"site": "O3", "mean": -1.8, "tensor": [[-0.71, 0.01, -0.09], [0.05, -1.0, 0.51], [-0.12, 0.36, -3.67]]}, {"site": "O4", "mean": -2.0, "tensor": [[-0.99, -0.17, 0.08], [-0.16, -4.24, 0.27], [0.04, 0.26, -0.76]]}, {"site": "O5", "mean": -2.09, "tensor": [[-3.06, 0.45, -1.26], [0.33, -1.66, 0.21], [-0.94, 0.16, -1.54]]}, {"site": "O6", "mean": -1.85, "tensor": [[-2.03, 0.64, 0.3], [0.66, -2.27, 0.01], [0.53, -0.03, -1.24]]}], "infrared_active_frequencies_cm-1": [57, 68, 85, 90, 100, 104, 104, 116, 122, 131, 155, 162, 183, 200, 211, 239, 247, 248, 259, 271, 296, 299, 317, 327, 329, 337, 345, 360, 365, 367, 371, 391, 394, 612, 634, 659, 712, 727, 745, 747, 784, 785, 805, 866, 931, 947, 1089, 1183, 1219, 1396, 1464], "permittivity_that_each_adds": [0.03, 0.0, 2.42, 0.09, 0.22, 0.02, 0.44, 0.68, 0.24, 1.74, 0.36, 0.04, 0.0, 0.0, 0.57, 0.05, 0.01, 0.16, 0.2, 0.05, 0.18, 0.03, 0.21, 0.29, 0.08, 0.03, 0.09, 0.01, 0.0, 0.01, 0.17, 0.01, 0.22, 0.0, 0.02, 0.14, 0.26, 0.02, 0.2, 0.01, 0.01, 0.25, 0.0, 0.08, 0.0, 0.06, 0.0, 0.1, 0.01, 0.11, 0.0], "other_optical_frequencies_cm-1": [], "highest_polar_longitudinal_frequency_cm-1": 1466}, "structure": {"cell": {"a": 6.033, "b": 4.103, "c": 9.465, "beta": 99.82}, "sites": [["La", "2a", 0.1425, 0, 0.1981], ["W", "2a", 0.2878, 0.9366, 0.6449], ["B", "2a", 0.3838, 0.4169, 0.0015], ["O", "2a", 0.0596, 0.0123, 0.7455], ["O", "2a", 0.1756, 0.5175, 0.0043], ["O", "2a", 0.2322, 0.0145, 0.4586], ["O", "2a", 0.2812, 0.5054, 0.6591], ["O", "2a", 0.4273, 0.5183, 0.2691], ["O", "2a", 0.436, 0.0917, 0.0331]], "relaxed_in": "r²SCAN", "starting_structure": "a calculated one from the Materials Project"}, "ground_state": {"method": "r²SCAN", "program": "dft", "energy_above_hull_meV_per_atom": 3, "magnetic_order": "none"}, "notes_on_the_results": {"notes": ["Of the 9.90 that the ions add to the mean permittivity, 2.42 comes from the vibration at 85 cm⁻¹ (kinetic energy 42% La, 28% O and 27% W) and 1.74 from that at 131 cm⁻¹ (59% La, 27% W and 14% O). The polar vibrations' mean frequency, weighted by what each adds and taken over inverse squares, is 125 cm⁻¹.", "The lowest optical vibration's kinetic energy is 50% W, 37% La and 13% O, and the highest one's 71% B and 29% O."]}, "run_times": {"this_property": ["r²SCAN DFPT Γ-point phonons, permittivity and Born charges with their ground state (18 atoms, 48 k-points, further k-points of its own for the field's response): 65 s on 16 vCPUs (Intel Xeon)."]}}